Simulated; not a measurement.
{"formula": "Y3Ru2Zn9", "space_group": "Immm", "property": "relaxed structure and formation energy", "method": {"name": "r²SCAN", "program": "dft", "known_error": "On alloys and other crystals with few anions or none in our tests, it missed measured formation enthalpies by 0.05 eV per atom and volumes by 1.5% on average. Its competing phases and elements may have used any of our builds. Put on one zero, their energies agreed within 0.13 meV per atom in nine of ten, but about one magnetic run in fifty ended in another state."}, "notes": ["A learned potential took the relaxation's first steps, and DFT finished it. No distortion of lower symmetry was looked for, except any that an order of spins or orbitals brings, so the crystal may be unstable against one.", "The hull is built from a list of measured and predicted phases of these elements, in the same method. Most of those were relaxed by a learned potential and then loosely by DFT, which in a few left the potential's cell as it was.", "In our tests the cohesive energies of 22 transition metals missed by 0.4 eV per atom on average, and a compound carries its elements' errors in proportion.", "The states at the Fermi level are averaged over about 0.1 eV.", "A label such as Y1 counts that element's sites, in the structure's order.", "The formation energy is relative to hcp Y (ferromagnetic in r²SCAN, unlike the real metal; the moments lower that metal by about 40 meV per Y atom), hcp Ru and hcp Zn.", "Our list of phases has no other structure of this formula, so none was compared."], "values": {"formation_energy_eV_per_atom": -0.35, "energy_above_hull_meV_per_atom": 20, "cohesive_energy_eV_per_atom": 3.08, "band_gap_eV": 0.0, "states_at_fermi_level_per_eV_per_atom": 0.61, "unenhanced_sommerfeld_coefficient_mJ_per_K2_per_mol_of_atoms": 1.43, "density_g_per_cm3": 7.24, "volume_Å3_per_atom": 17.31, "magnetic_order": "none", "dimensions_of_bonding": 3, "is_polar": false, "nearest_neighbours_Å": {"Zn–Zn": 2.52, "Ru–Zn": 2.57, "Y–Ru": 2.91, "Y–Zn": 2.95}, "neighbours": {"Y1": "12 Zn (4 at 2.95 and 8 at 3.20 Å)", "Y2": "2 Ru at 2.91 Å and 14 Zn at 3.06 to 3.41 Å", "Ru": "8 Zn (2 at 2.57, 4 at 2.67 and 2 at 2.71 Å) and 2 Y at 2.91 Å", "Zn1": "4 Zn at 2.54 Å, 4 Ru at 2.71 Å and 4 Y at 3.21 Å", "Zn2": "5 Zn at 2.52 to 3.10 Å, 2 Ru at 2.67 Å and 4 Y (1 at 2.95, 2 at 3.06 and 1 at 3.41 Å)", "Zn3": "4 Zn (2 at 2.52, 1 at 2.54 and 1 at 2.79 Å), 1 Ru at 2.57 Å and 5 Y (2 at 3.11, 2 at 3.20 and 1 at 3.27 Å)"}, "shortest_distances_of_other_pairs_Å": {"Ru–Ru": 3.3, "Y–Y": 3.86}, "lowest_mixture_of_other_formulas": [{"formula": "YRuZn4", "space_group": "F-43m", "share_of_atoms": 0.514, "formation_energy_eV_per_atom": -0.33, "structure_is_from": "Alexandria"}, {"formula": "Y2RuZn4", "space_group": "P4/nmm", "share_of_atoms": 0.4, "formation_energy_eV_per_atom": -0.427, "structure_is_by_analogy": true}, {"formula": "YZn5", "space_group": "P6/mmm", "share_of_atoms": 0.086, "formation_energy_eV_per_atom": -0.345, "structure_is_from": "the Materials Project"}], "energy_above_that_mixture_meV_per_atom": 20}, "structure": {"cell": {"a": 4.286, "b": 9.044, "c": 12.505}, "sites": [["Y", "2a", 0, 0, 0], ["Y", "4i", 0, 0, 0.3089], ["Ru", "4h", 0, 0.1826, 0.5], ["Zn", "2d", 0.5, 0, 0.5], ["Zn", "8l", 0, 0.2777, 0.1239], ["Zn", "8l", 0, 0.3594, 0.3393]], "relaxed_in": "r²SCAN", "before_relaxation": {"source": "a calculated one from the Alexandria database", "space_group": "Immm", "cell": {"a": 4.331, "b": 9.155, "c": 12.582}, "sites": [["Y", "2a", 0, 0, 0], ["Y", "4i", 0, 0, 0.3084], ["Ru", "4h", 0, 0.181, 0.5], ["Zn", "2d", 0.5, 0, 0.5], ["Zn", "8l", 0, 0.2776, 0.1251], ["Zn", "8l", 0, 0.3602, 0.3398]]}}, "notes_on_the_results": {"notes": ["No lower state came from starting with parallel or opposed spins."]}, "run_times": {"relaxation_and_ground_state": ["The learned potential PET-MAD, first guess at the structure, which DFT may not use (14 atoms): 15 s on 4 vCPUs (AMD EPYC).", "r²SCAN single point, 8 runs (14 atoms): from 14 s (135 k-points, light settings) to 37 s (135 k-points, spin-polarised, light settings) on 4 vCPUs (AMD EPYC), summing to 3.2 min.", "r²SCAN single point, 5 runs: from 11 s (14 atoms, 400 k-points) to 36 s (28 atoms, 80 k-points, spin-polarised, light settings) on 16 vCPUs (AMD EPYC), summing to 2.0 min.", "r²SCAN relaxation, 2 runs (14 atoms): 16 s (400 k-points, 4 steps) and 17 s (160 k-points, 6 steps) on 16 vCPUs (AMD EPYC).", "r²SCAN single point with band energies (14 atoms, 288 k-points, bands at 166 k-points): 16 s on 16 vCPUs (AMD EPYC).", "Together these used 59 vCPU-minutes."]}}